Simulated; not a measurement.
{"formula": "La3SnO", "space_group": "Cmmm", "property": "optical response and colour of a metal", "method": {"name": "r²SCAN+rVV10", "program": "dft", "known_error": "In our tests on 21 metals, its reflectance near 633 nm missed the measured one by 4 percentage points in the median, but by 19 to 28 in copper, TiN and AuAl₂, and in an earlier test by 38 in VN."}, "notes": ["The spectrum is that of independent particles, without local fields or spin–orbit coupling. The free electrons' damping isn't calculated, but taken as 0.1 eV. The transitions between bands are smeared by 0.1 eV, and their lifetimes, which would smooth peaks and dips, are left out.", "A reflectance is a flat surface's at normal incidence, and the colour is that of its mirror reflection in daylight. They and ε are means over polarisations. The film is free-standing and has that mean ε, and the sunlight is AM1.5G. The sphere is far smaller than the wavelength, and a value for a range is a mean over photon energy.", "r²SCAN+rVV10 misplaces the f levels of La, so the transitions from or to them are unreliable.", "The lowest plasmon is taken as the first energy at which ε₁ rises through zero with an ε₂ under 2, or under 5 if that zero is sharp. The strongest peak of energy loss can lie far higher. Over 8 eV ε₁ often grazes zero, so the plasmon can be many eV wide, and another zero could have counted. Its energy hasn't been tested against measurement."], "values": {"unscreened_plasma_energy_of_free_electrons_eV": 2.92, "least_unscreened_plasma_energy_over_polarisations_eV": 2.45, "polarisation_of_plasmon_and_onset": "along c", "lowest_plasmon_eV": 8.85, "interband_onset_eV": null, "reflectance_percent": {"450 nm": 46, "550 nm": 50, "633 nm": 51, "650 nm": 51}, "permittivity_at_633_nm": {"ε1": -0.64, "ε2": 15}, "interband_ε2": {"0.5 eV": 60, "0.75 eV": 49, "1 eV": 27, "1.25 eV": 20, "1.5 eV": 19, "2 eV": 15, "3 eV": 10, "5 eV": 6.5}, "plasmonic_quality_−ε1/ε2_at_633_nm": 0.04, "colour_CIELAB": {"L*": 76, "a*": 0, "b*": 4, "C*": 4}, "sunlight_absorbed_by_an_opaque_piece_percent": 45, "daylight_through_a_10_nm_film_percent": 31, "width_of_hyperbolic_range_eV": 0.0, "absorption_of_a_small_sphere_in_water_um2_per_um3": {"400 to 700 nm": 21, "700 to 1350 nm": 6.9}, "mean_interband_ε2_from_800_to_2500_nm": 33}, "structure": {"cell": {"a": 6.972, "b": 15.233, "c": 4.901}, "sites": [["La", "4e", 0.25, 0.25, 0], ["La", "4g", 0.2475, 0, 0], ["La", "4j", 0, 0.363, 0.5], ["Sn", "4j", 0, 0.1324, 0.5], ["O", "4i", 0, 0.3771, 0]], "relaxed_in": "r²SCAN+rVV10", "starting_structure": "a calculated one from the Alexandria database"}, "ground_state": {"method": "r²SCAN+rVV10", "program": "dft", "energy_above_hull_meV_per_atom": 58, "magnetic_order": "none"}, "notes_on_the_results": {"notes": ["The free electrons' plasma energy is 2.92 eV (3.0 along a, 2.5 along b and 3.3 along c). The plasmon is given for light polarised along c, where the crystal conducts best. That polarisation's ε₁ first rises through zero at 1.33 eV, but with an ε₂ of 16 that is too damped to count as a plasmon. The lowest zero that is sharp, or has little loss, is the plasmon at 8.85 eV.", "For light polarised along c, the ε₂ of the transitions between bands is already over 1 at 0.3 eV, the lowest energy that is looked at, so no onset is given. A clear window, in which it stays under 1 just above the plasmon, is looked for only where the plasmon lies under 5 eV.", "At 633 nm, by axis, ε is 1.0 + 14i along a, −3.4 + 14i along b and 0.48 + 19i along c. Depending on the polarisation, it reflects 46% along a, 53% along b and 52% along c, a contrast of 7 points.", "The absorption of a small sphere of it in water has no strong, clear peak between 0.5 and 5 eV, but rises to 68 μm² per μm³ by 5 eV. The sphere's plasmon needs ε₁ near −3.5 and a small ε₂.", "From 3.89 eV to 5.54 eV, ε₁ is negative for one polarisation and positive for another, and that is the widest of several such stretches. But to count as hyperbolic it has to be larger in size than ε₂ in both, and no such range is 0.05 eV wide. Within that stretch it comes nearest at 4.66 eV, where ε is −0.25 + 7.7i along a, 1.0 + 6.0i along b and −1.0 + 5.7i along c.", "The remaining notes are on the crystal's structure and ground state.", "The crystal lies 58 meV per atom above another structure of this formula, one from Alexandria in space group Pm-3m."]}, "run_times": {"this_property": ["r²SCAN+rVV10 single point with independent-particle optics (10 atoms, 240 k-points, 120-point k-mesh for the optics, 199 bands, k·p interpolation between the k-points): 2.3 min on 4 vCPUs (AMD EPYC)."]}}